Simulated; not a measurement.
{"title": "Electromigration barriers: the Nb adatom on Al3Nb(001)", "crystal": {"formula": "Al3Nb", "structure": "D022", "space group": "I4/mmm (139)", "r²SCAN conventional cell's edges in Å, and its angles": [3.834, 3.834, 8.579, 90.0, 90.0, 90.0]}, "face": "An ideal cut, bare and relaxed, with no search for a reconstruction or segregation. It has Al outermost. Of this plane's 2 ideal cuts it's the lowest in r²SCAN, at the exact composition. Those cuts are all between whole layers. A face with only part of its top layer wasn't among them, and can be lower.", "method": "Plane-wave PAW DFT, in a periodic slab of 80 atoms, 8.6 Å thick, with its lowest layers held, about 15 Å of vacuum and a dipole correction, at the perfect crystal's lattice at 0 K, with no spin–orbit coupling or zero-point energy. The learned potential PET-MAD proposed the starting structures, and gives none of the values. Structures and vibrations are r²SCAN's, without spin, with 0.25 eV of Gaussian smearing and k-points about 0.20 Å⁻¹ apart. Energies are single points on an interpolated mesh that is twice as fine, extrapolated from 0.15 eV of smearing to none, each with a search for lower electronic and magnetic states at 0.29 Å⁻¹. PBEsol and RPBE take those structures, scaled to their own volumes of the crystal. The smooth cutoff's middle is 360 eV in r²SCAN and 360 eV in the others. The vibrations of the saddle of hop 3 were run separately, in 4 minutes on an H100, and aren't among its listed runs.", "lab_check": "This method missed its lab check. The main method differed from 11 measured barriers of a metal's own adatom, on faces of Al, Cu, Ir, Rh and W, by 22% on average (9 too high), and gave no value for 1 more. Our limit for passing is 20%. Vacancies, formation energies and compounds' faces are unchecked.", "our_tests": "In r²SCAN, on pure metals, larger slabs moved 47 defects' easiest barriers on average by 5% of their mean size (0.29 eV at most, and 8 by over 10%), their formation energies by 10% (0.22 eV, and 22), and 39 activation energies by 4% (0.28 eV, and 7). Denser k-points moved barriers and activation energies by under 1% on average, and δD's prefactor by up to twofold. Compounds' faces weren't tested so. A search can miss a lower form or route. ", "about": "As this defect travels it carries 1 Nb atom with it. A migration barrier is the highest saddle of the lowest route found on which the defect advances without end, over the lowest form that has the same atoms, which needn't lie on that route. How much it carries depends on its number too, so the activation energy adds its formation energy, with atoms taken from or given to the bulk. That is an effective energy at 300 °C, with the chemical potentials that the bulk's single defects set at the exact composition. δD is its number per area in equilibrium, with its vibrations' entropy, times its diffusion coefficient and an atom's volume, on a terrace with no steps or thermal expansion. Neither δD nor the activation energy is given where it forms for under 0.15 eV in this slab, since a face with so cheap a defect wouldn't stay as it was cut. Rates are from classical harmonic transition-state theory, with the forms in equilibrium with each other, and are poor for barriers under about 0.15 eV. All methods use r²SCAN's vibrations of all the free atoms, in which any mode under 1.0 THz counts as that, but for a saddle's unstable one. Diffusion is that of a walk on the listed hops. A hop with no prefactor of its own takes that of r²SCAN's limiting one, and a form with no vibrations of its own takes the entropy of r²SCAN's lowest. The walk's count of parallel paths can be threefold off. The temperatures stand for a working chip, an accelerated test and the hottest step in making its wiring, at zero pressure. The current's force isn't calculated here. Lengths are in Å, volumes in Å³, charges in e and moments in μB. Bader charges are rough, and are left out where the program found their basins unstable. In r²SCAN the Nb adatom on (001) rests at 0 K as Nb on Al's site and Al adatom, which is 1.50 eV lower, and its barrier counts from there.", "search": {"about": "The potential tried the extra atom's hops, alone and in exchange with a neighbour. The defect could have at most two further misplaced atoms or empty sites, within about 5 Å, and no deeper than 1.6 Å. It sought no saddle over 7 eV. r²SCAN screened the likely hops by single points, and refined the lowest routes by climbing-image elastic bands.", "on the potential": {"forms": 6, "elastic bands": 155}, "in r²SCAN": {"single points": 17, "relaxations": 6, "elastic bands": 8}}, "supercell": [[7.669, -7.669, 0.0], [7.669, 7.669, 0.0], [0.0, 0.0, 24.0]], "top layers of the clean face, in r²SCAN": {"Al": {"mean Bader charge": 0.04, "mean moment": 0.06}}, "forms, with energies over each method's lowest": [{"form": 1, "energy, eV": {"r²SCAN": 0.0, "PBEsol": 0.0, "RPBE": 0.0}, "in r²SCAN": {"parts": [{"part": "Nb on Al's site", "site's depth under the top": 0.0, "neighbours": {"Al": "1 at 2.67, 2 at 2.70, 1 at 2.82, 2 at 2.85, 1 at 3.02", "Nb": "2 at 3.03"}, "Bader charge": -0.0}, {"part": "Al adatom", "height over the top": 1.81, "straight beneath": "Al, 3.7 down", "neighbours": {"Al": "2 at 2.59, 1 at 2.65", "Nb": "1 at 2.67"}, "Bader charge": 0.28}], "the parts' distances from each other, from an antisite's lattice site": [2.62], "structure": {"elements, in order": "Al24Nb8Al40Nb9", "positions": [[7.669, -5.7518, 6.5], [1.9173, 0.0, 6.5], [0.0, 0.0, 8.6447], [3.8345, -1.9173, 6.5], [5.7518, -3.8345, 6.5], [3.8345, -3.8345, 8.6447], [3.8345, 1.9173, 6.5], [5.7518, 0.0, 6.5], [3.8345, 0.0, 8.6447], [11.5036, -1.9173, 6.5], [5.7518, 3.8345, 6.5], [3.8345, 3.8345, 8.6447], [7.669, -1.9173, 6.5], [9.5863, -3.8345, 6.5], [7.669, -3.8345, 8.6447], [7.669, 1.9173, 6.5], [9.5863, 0.0, 6.5], [7.669, 0.0, 8.6447], [7.669, 5.7518, 6.5], [9.5863, 3.8345, 6.5], [7.669, 3.8345, 8.6447], [11.5036, 1.9173, 6.5], [13.4208, 0.0, 6.5], [11.5036, 0.0, 8.6447], [1.9173, 1.9173, 8.6447], [5.7518, -1.9173, 8.6447], [5.7518, 1.9173, 8.6447], [5.7518, 5.7518, 8.6447], [9.5863, -1.9173, 8.6447], [9.5863, 1.9173, 8.6447], [1.9173, -1.9173, 8.6447], [5.7518, -5.7518, 8.6447], [1.9166, 0.0162, 10.8142], [7.673, -5.7518, 10.8192], [1.8827, 1.9173, 13.1639], [1.8815, 0.0478, 15.0797], [5.7504, -3.8375, 10.8083], [3.8388, -1.9068, 10.7901], [5.7497, -1.9029, 12.9318], [3.756, -1.8794, 15.0177], [5.7051, -3.6704, 15.1106], [5.7535, 0.0089, 10.7916], [3.8274, 1.9173, 10.8212], [5.7608, 1.9171, 12.9607], [3.9424, 1.9177, 15.2049], [5.7816, -0.0704, 15.0366], [5.7535, 3.8256, 10.7918], [11.5077, -1.9279, 10.7903], [5.7492, 5.7374, 12.9325], [11.4234, -1.9561, 15.0187], [5.782, 3.905, 15.037], [9.5854, -3.8507, 10.8143], [7.6636, -1.9197, 10.8005], [9.5899, -1.9281, 12.9288], [7.7422, -1.8772, 15.0419], [9.5485, -3.8828, 15.0805], [9.5927, -0.0074, 10.7881], [7.6786, 1.9173, 10.793], [9.6126, 1.9174, 12.9239], [7.6298, 1.9169, 15.052], [9.6335, 0.081, 15.0453], [9.5926, 3.842, 10.7881], [7.6636, 5.7544, 10.8008], [1.9209, -1.9067, 12.9288], [7.7425, 5.7125, 15.0433], [9.6334, 3.754, 15.0457], [13.4193, 0.0029, 10.8085], [11.5059, 1.9173, 10.8013], [5.7571, -5.7517, 13.0043], [11.7209, 1.9179, 15.1098], [13.3713, -0.166, 15.113], [9.5537, -5.7529, 16.8783], [-0.0136, -0.012, 12.9744], [3.8274, -3.8132, 12.9369], [3.8406, 0.0101, 12.9645], [3.8407, 3.8241, 12.9648], [7.6553, -3.8224, 12.9739], [7.6896, 0.0093, 12.9306], [7.6895, 3.8252, 12.9312], [11.496, -0.0211, 12.9372], [7.4104, -5.7543, 15.2931]]}}}, {"form": 2, "energy, eV": {"r²SCAN": 0.84, "PBEsol": 1.11, "RPBE": 0.83}, "in r²SCAN": {"parts": [{"part": "Al vacancy", "site's depth under the top": 0.0}, {"part": "Al adatom", "height over the top": 1.85, "straight beneath": "Al, 3.9 down", "neighbours": {"Nb": "1 at 2.67", "Al": "3 at 2.68, 1 at 2.70"}}, {"part": "Nb adatom", "height over the top": 1.71, "straight beneath": "Nb, 3.8 down", "neighbours": {"Al": "2 at 2.60, 2 at 2.61, 1 at 2.67"}, "moment": 0.76}], "dumbbell": "Al and Nb share Al's site, 2.67 Å apart. Nb and Al share Al's site, 2.67 Å apart.", "the parts' distances from each other": [4.65, 5.96, 2.67]}}, {"form": 3, "energy, eV": {"r²SCAN": 0.96, "PBEsol": 1.13, "RPBE": 0.88}, "in r²SCAN": {"parts": [{"part": "Al vacancy", "site's depth under the top": 0.0}, {"part": "Al adatom", "height over the top": 1.84, "straight beneath": "Al, 3.8 down", "neighbours": {"Nb": "1 at 2.65", "Al": "2 at 2.67, 1 at 2.69, 1 at 2.72"}}, {"part": "Nb adatom", "height over the top": 1.69, "straight beneath": "Nb, 3.8 down", "neighbours": {"Al": "1 at 2.58, 2 at 2.61, 1 at 2.63, 1 at 2.65"}}], "dumbbell": "Al and Nb share Al's site, 2.65 Å apart. Nb and Al share Al's site, 2.65 Å apart.", "the parts' distances from each other": [4.62, 4.5, 2.65]}}, {"form": 4, "energy, eV": {"r²SCAN": 1.5, "PBEsol": 1.56, "RPBE": 1.36}, "in r²SCAN": {"parts": [{"part": "Nb adatom", "height over the top": 1.69, "straight beneath": "Nb, 3.8 down", "neighbours": {"Al": "4 at 2.57"}, "moment": 1.02}]}}, {"form": 5, "energy, eV": {"r²SCAN": 1.52, "PBEsol": 1.71, "RPBE": 1.41}, "in r²SCAN": {"parts": [{"part": "Al vacancy", "site's depth under the top": 0.0}, {"part": "Al adatom", "height over the top": 1.96, "straight beneath": "Al, 4.0 down", "neighbours": {"Nb": "1 at 2.60", "Al": "2 at 2.63, 1 at 2.83"}}, {"part": "Nb adatom", "height over the top": 1.7, "straight beneath": "Nb, 3.8 down", "neighbours": {"Al": "1 at 2.57, 2 at 2.60, 2 at 2.63"}, "moment": 0.7}], "the parts' distances from each other": [2.91, 4.53, 2.6]}}], "hops, with energies likewise": [{"hop": 1, "from form": 5, "to form": 2, "moves": ["Al goes 2.52 Å, from Al's site to Al's site"], "saddle, eV": {"r²SCAN": 1.79, "PBEsol": 1.94, "RPBE": 1.67}}, {"hop": 2, "from form": 3, "to form": 1, "moves": ["Al goes 2.66 Å, from Al's site to Al's site", "Nb goes 2.34 Å, from off the sites to Al's site"], "saddle, eV": {"r²SCAN": 1.84, "PBEsol": 1.93, "RPBE": 1.73}}, {"hop": 3, "from form": 3, "to form": 2, "moves": ["Al goes 3.76 Å", "Al goes 2.47 Å, from Al's site to Al's site"], "saddle, eV": {"r²SCAN": 2.03, "PBEsol": 2.17, "RPBE": 1.84}, "r²SCAN Vineyard prefactor from form 1, THz": 2.5}, {"hop": 4, "from form": 4, "to form": 5, "moves": ["Al goes 2.92 Å, from Al's site to off the sites"], "saddle, eV": {"r²SCAN": 2.23, "PBEsol": 2.23, "RPBE": 2.01}, "r²SCAN Vineyard prefactor from form 1, THz": 56.0}], "directions": {"in any direction": {"the hops in one period of r²SCAN's route, each in some orientation and sense": [4, 1, 3, 2, 2, 3, 1, 4], "limiting hop": {"r²SCAN": 4, "PBEsol": 4, "RPBE": 4}, "migration barrier, eV": {"r²SCAN": 2.23, "PBEsol": 2.23, "RPBE": 2.01, "spread": "0.22 eV, or 10% of their mean size"}, "each method's limiting saddle over the plain Nb adatom on (001), eV": {"r²SCAN": 0.73, "PBEsol": 0.67, "RPBE": 0.65}, "activation energy, with its formation, eV": {"r²SCAN": 3.2, "PBEsol": 3.45, "RPBE": 2.98, "spread": "0.47 eV, or 15% of their mean size"}, "rates": {"r²SCAN unstable mode, i THz": 3.5, "r²SCAN Vineyard prefactor from form 1, in the fixed cell, THz": 56.0, "log10 of the passages over one such saddle each way, per second, over the number of defects in the lowest form": {"100 °C": {"r²SCAN": -16.4, "PBEsol": -16.3, "RPBE": -13.4, "spread": 3.0}, "300 °C": {"r²SCAN": -5.9, "PBEsol": -5.8, "RPBE": -3.9, "spread": 2.0}, "400 °C": {"r²SCAN": -3.0, "PBEsol": -2.9, "RPBE": -1.3, "spread": 1.7}}}, "log10 of the defect's own diffusion coefficient at 300 °C, in cm²/s": {"r²SCAN": -21.4, "PBEsol": -22.2, "RPBE": -19.6}, "log10 of δD, in cm³/s": {"100 °C": {"r²SCAN": -53.1, "PBEsol": -57.2, "RPBE": -50.2, "spread": 7.0}, "300 °C": {"r²SCAN": -38.1, "PBEsol": -41.1, "RPBE": -36.3, "spread": 4.8}, "400 °C": {"r²SCAN": -34.0, "PBEsol": -36.7, "RPBE": -32.5, "spread": 4.2}}, "limiting saddle, in r²SCAN": {"moving atoms": [{"element": "Al", "off the straight line": 0.26, "neighbours": {"Al": "2 at 2.61, 1 at 3.01, 1 at 3.23, 1 at 3.27, 1 at 3.33", "Nb": "1 at 3.27"}, "Bader charge": 0.19}], "structure": {"elements, in order": "Al24Nb8Al40Nb9", "positions": [[7.669, -5.7518, 6.5], [1.9173, 0.0, 6.5], [0.0, 0.0, 8.6447], [3.8345, -1.9173, 6.5], [5.7518, -3.8345, 6.5], [3.8345, -3.8345, 8.6447], [3.8345, 1.9173, 6.5], [5.7518, 0.0, 6.5], [3.8345, 0.0, 8.6447], [11.5036, -1.9173, 6.5], [5.7518, 3.8345, 6.5], [3.8345, 3.8345, 8.6447], [7.669, -1.9173, 6.5], [9.5863, -3.8345, 6.5], [7.669, -3.8345, 8.6447], [7.669, 1.9173, 6.5], [9.5863, 0.0, 6.5], [7.669, 0.0, 8.6447], [7.669, 5.7518, 6.5], [9.5863, 3.8345, 6.5], [7.669, 3.8345, 8.6447], [11.5036, 1.9173, 6.5], [13.4208, 0.0, 6.5], [11.5036, 0.0, 8.6447], [1.9173, 1.9173, 8.6447], [5.7518, -1.9173, 8.6447], [5.7518, 1.9173, 8.6447], [5.7518, 5.7518, 8.6447], [9.5863, -1.9173, 8.6447], [9.5863, 1.9173, 8.6447], [1.9173, -1.9173, 8.6447], [5.7518, -5.7518, 8.6447], [1.9153, -0.0015, 10.8086], [7.6765, -5.7456, 10.8219], [1.9579, 1.9132, 13.0723], [7.7887, -5.8201, 15.0832], [1.9365, -0.1676, 15.0715], [5.7623, -3.834, 10.8188], [3.83, -1.9253, 10.8071], [5.7541, -1.9031, 12.965], [3.9625, -1.8755, 15.0473], [5.7801, -3.9371, 15.1913], [5.7404, -0.0091, 10.8031], [3.8208, 1.9157, 10.8168], [5.7182, 1.8983, 12.8912], [2.9103, 1.9771, 16.1966], [5.542, 0.2674, 15.0913], [5.747, 3.8371, 10.7928], [11.5048, -1.9122, 10.7816], [5.7528, 5.755, 12.9035], [11.6644, -1.8971, 15.0199], [5.5377, 3.4926, 15.0996], [9.5783, -3.8418, 10.8056], [7.6654, -1.9139, 10.8045], [9.5858, -1.881, 12.8532], [7.5002, -1.8025, 15.1496], [9.6699, -3.6053, 14.9232], [9.583, 0.0203, 10.7905], [7.6636, 1.9157, 10.8029], [9.5943, 1.9107, 12.976], [7.7014, 1.8963, 15.0762], [9.6348, -0.103, 15.0425], [9.5864, 3.8242, 10.81], [7.6778, 5.7429, 10.7989], [1.9179, -1.9326, 12.9512], [7.5147, 5.6755, 15.0383], [9.5866, 3.9085, 15.0714], [13.4293, 0.003, 10.795], [11.5112, 1.9224, 10.8063], [5.7648, -5.7531, 12.9684], [11.4605, 1.8756, 15.0806], [13.4172, 0.0664, 15.0487], [0.0048, -0.0125, 12.962], [3.8501, -3.8404, 13.006], [3.8193, -0.0253, 12.9121], [3.8336, 3.8665, 12.9281], [7.6694, -3.8195, 12.9521], [7.6716, 0.0022, 12.9798], [7.6544, 3.8178, 12.9627], [11.5143, 0.0058, 12.9132], [0.2614, 3.8298, 16.7128]]}}}}, "for reference, copper's adatom on (111), calculated alike": {"migration barrier, eV": {"r²SCAN": 0.05, "PBEsol": 0.05, "RPBE": 0.05}, "activation energy, with its formation, eV": {"r²SCAN": 0.94, "PBEsol": 0.99, "RPBE": 0.75}}, "doubts": ["In r²SCAN the Al vacancy on (001) forms for under 0.15 eV, so in equilibrium this face wouldn't stay as it was cut.", "Some of these results are doubtful; see the notes after them."], "notes_on_the_results": {"doubts": ["The search found other magnetic states, lower by up to 0.10 eV in r²SCAN and 0.02 eV in RPBE. Their energies are used, but their structures weren't relaxed again. r²SCAN tends to overstate metals' magnetism.", "In r²SCAN the Al adatom on (001) forms for under 0.15 eV, so in equilibrium this face wouldn't stay as it was cut."]}, "run_times": ["r²SCAN relaxation of the crystal, and its stresses in each functional, in the DFT code (4 atoms): 45 s on 16 vCPUs (AMD EPYC).", "r²SCAN relaxation of the clean face in the DFT code (10 atoms): 4 s on 16 vCPUs (AMD EPYC).", "r²SCAN relaxation (80 atoms): 14 s on 16 vCPUs (Intel Xeon 6975P-C).", "r²SCAN single point, with a search for lower electronic states, in the DFT code, 11 runs (80 to 81 atoms): 30 to 67 s each on one H100.", "PBEsol single point, with a search for lower electronic states, in the DFT code, 11 runs (80 to 81 atoms): 12 to 17 s each on one H100.", "RPBE single point, with a search for lower electronic states, in the DFT code, 11 runs (80 to 81 atoms): 13 to 23 s each on one H100.", "r²SCAN vibrations in the DFT code (80 atoms): 19 s on one H100.", "search for forms and paths on a learned potential, 2 runs (81 atoms): 632 to 738 s each on 16 vCPUs (AMD EPYC).", "r²SCAN single points on proposed structures in the DFT code, 2 runs (81 atoms): 15 to 18 s each on one H100.", "r²SCAN single points on proposed structures in the DFT code (81 atoms): 166 s on 16 vCPUs (Intel Xeon 6975P-C).", "r²SCAN relaxation, 6 runs (81 atoms): 10 to 13 s each on one H100.", "r²SCAN climbing-image elastic band in the DFT code, 8 runs (81 atoms): 21 to 47 s each on one H100.", "r²SCAN vibrations, for some of the atoms, in the DFT code, 10 runs (81 atoms): 51 to 77 s each on one H100."]}